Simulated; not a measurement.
{"formula": "CoRh4CuGa2", "space_group": "P4/mmm", "property": "plasma frequency and Fermi velocity", "method": {"name": "r²SCAN", "program": "The DFT code and BoltzTraP2 26.3.1", "known_error": "In our tests on 28 metals, its plasma frequencies missed the measured ones by 13% in the median and were mostly too high, most of all in the magnets Fe and FeSn, at 1.7 and 2.6 times the measured."}, "notes": ["BoltzTraP2 interpolated the bands from 189 irreducible k-points. The sums over the Fermi surface are at 300 K, without spin–orbit coupling. The plasma frequency is Drude's, unscreened. All electrons are taken to have one mean free path λ, which isn't calculated. Correlations that make electrons heavier are left out.", "These are the figures of the magnetic order that is given, and can change much with that order.", "The remaining notes are on the crystal's structure and ground state.", "r²SCAN puts the magnetic metals Cr, Fe and Co too low in energy beside many of their compounds, so one that has been made can seem unstable, most of all where that element is among its competing phases.", "r²SCAN can give a metal moments that are too large, or that the real one lacks, and can choose the wrong order."], "values": {"plasma_frequency_eV": 4.47, "rms_fermi_velocity_1e5_m_per_s": 4.74, "resistivity_times_mean_free_path_1e-16_ohm_m2": 14.3, "lowest_plasma_frequency_eV": 4.17, "highest_plasma_frequency_eV": 4.61, "resistivity_times_mean_free_path_along_best_axis_1e-16_ohm_m2": 13.0, "resistivity_times_mean_free_path_along_worst_axis_1e-16_ohm_m2": 17.9, "spin_polarisation_of_current_percent": 53}, "structure": {"cell": {"a": 4.217, "c": 5.903}, "sites": [["Co", "1a", 0, 0, 0], ["Rh", "4i", 0, 0.5, 0.2489], ["Cu", "1d", 0.5, 0.5, 0.5], ["Ga", "1b", 0, 0, 0.5], ["Ga", "1c", 0.5, 0.5, 0]], "relaxed_in": "r²SCAN", "starting_structure": "a calculated one from the Open Quantum Materials Database"}, "ground_state": {"method": "r²SCAN", "program": "dft", "energy_above_hull_meV_per_atom": 27, "magnetic_order": "ferromagnetic"}, "notes_on_the_results": {"notes": ["The plasma frequency is 4.61 eV in the ab plane and 4.17 along c, with a root mean square of 4.47.", "The resistivity times λ is 13.0 × 10⁻¹⁶ Ω m² in the ab plane and 17.9 along c, with a harmonic mean of 14.3.", "The mean plasma frequency is 3.91 eV for the majority spin and 2.16 eV for the minority spin, which add in squares. In these sums the two spins have 0.19 and 0.25 states per eV and atom, with root-mean-square velocities of 6.30 and 3.04 × 10⁵ m/s. With one relaxation time, the current's spin polarisation is 53%, in favour of the majority spin."]}, "run_times": {"this_property": ["r²SCAN single point with band energies, 3 runs (8 atoms, 810 k-points, spin-polarised): from 14 s (bands at 84 k-points) to 25 s (bands at 320 k-points) on 16 vCPUs (AMD EPYC), summing to 56 s.", "BoltzTraP2, band interpolation and Boltzmann transport, 2 runs (8 atoms): 26 s (15 bands, 189 irreducible k-points) and 28 s (14 bands, 84 irreducible k-points) on 4 vCPUs (AMD EPYC).", "Together these used 19 vCPU-minutes."]}}